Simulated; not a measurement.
{"formula": "Cs4Rb2SbAs", "space_group": "P-6m2", "property": "Mössbauer parameters", "of": {"nucleus": "121Sb"}, "method": {"name": "r²SCAN+rVV10", "program": "dft", "known_error": "In our tests its isomer shifts missed 16 measured ones by 0.5 mm/s on average, and its quadrupole couplings missed 83 measured ones of various elements, three of them Sb's, by 10% in the median."}, "notes": ["The parameters are for atoms at rest. Velocities are for the γ ray of 37.13 keV. The coupling is eQVzz, for the ground level's tabulated quadrupole moment Q of −543 mb (Stone, IAEA, INDC(NDS)-0833, 2021).", "The isomer shift is against InSb, from the density at the nucleus by a straight line that is fitted to the measured shifts of 16 sites. In our tests that line put InSb itself at +0.47 mm/s, and not at zero. How well it ranks similar crystals hasn't been tested.", "Spin–orbit coupling is left out, which can move the gradients at and beside Sb. In our tests it moved some heavy elements' by next to nothing, and Bi's in Bi₂Se₃ by over half."], "caution": "The crystal's structure or ground state is in some doubt; see the notes after the results.", "structure": {"cell": {"a": 6.219, "c": 11.519}, "sites": [["Cs", "2g", 0, 0, 0.3376], ["Cs", "2h", "1/3", "2/3", 0.1718], ["Rb", "1e", "2/3", "1/3", 0], ["Rb", "1f", "2/3", "1/3", 0.5], ["Sb", "1a", 0, 0, 0], ["As", "1d", "1/3", "2/3", 0.5]], "relaxed_in": "r²SCAN+rVV10", "starting_structure": "a calculated one from the Open Quantum Materials Database"}, "values": {"sites": {"Sb": {"isomer_shift_mm_per_s": 0.85, "quadrupole_coupling_mm_per_s": -1.12, "Vzz_1e21_V_per_m2": 2.56, "asymmetry": 0, "Vzz_axis": "along c (towards a neighbouring Cs)"}}}, "ground_state": {"method": "r²SCAN+rVV10", "program": "dft", "energy_above_hull_meV_per_atom": 16, "magnetic_order": "none"}, "notes_on_the_results": {"notes": ["By Löwdin's projections, Sb's valence shell holds 1.65 s and 4.18 p electrons, of which the p orbital along the axis of Vzz holds 1.36 electrons, and the two across it 1.41 each on average. These counts move charge from anions to cations, so they compare only between sites with like neighbours, and to about 0.03 electron. In our tests an imbalance of under 0.2 electron followed the gradient poorly. In a few test crystals an s electron was worth about −19 mm/s of shift, and a p electron +1.", "The remaining notes are on the crystal's structure and ground state.", "In r²SCAN+rVV10, a gap as narrow as this crystal's is often half the real one, or less."]}, "run_times": {"this_property": ["r²SCAN+rVV10 single point with electric field gradients (8 atoms, 144 k-points): 17 s on 4 vCPUs (AMD EPYC).", "r²SCAN+rVV10 single point (8 atoms, 144 k-points): 40 s on 4 vCPUs (Intel Xeon).", "Together these used 3.8 vCPU-minutes."]}}